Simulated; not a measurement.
{"formula": "CaAcPH2", "space_group": "Cmcm", "property": "Bader charges", "method": {"name": "r²SCAN, with Bader's analysis of the density", "program": "our DFT code", "known_error": "In our tests on over 100 crystals, our DFT code's and VASP's mean charges of an element differed by 0.01 e in the median, and by about 0.3 e at most, in perchlorates, where our DFT code's match a calculation with all the electrons."}, "notes": ["A Bader charge is not an oxidation state: in a salt it's usually smaller, and in an alloy it also counts how the atoms share the space.", "Our own script averages the atoms' charges, and gives any maximum of the density on a bond between two like atoms of a non-metal or metalloid to those atoms.", "The values leave out spin–orbit coupling."], "structure": {"cell": {"a": 4.113, "b": 12.03, "c": 7.648}, "sites": [["Ca", "4a", 0, 0, 0], ["Ac", "4c", 0, 0.2646, 0.25], ["P", "4c", 0, 0.5622, 0.25], ["H", "8f", 0, 0.1848, 0.5677]], "relaxed_in": "r²SCAN", "starting_structure": "a calculated one from the Alexandria database"}, "values": {"mean_charges_e": {"Ca": 1.42, "Ac": 1.94, "P": -1.9, "H": -0.73}, "mean_basin_volumes_Å3": {"Ca": 13.4, "Ac": 25.1, "P": 35.4, "H": 10.3}}, "ground_state": {"method": "r²SCAN", "program": "our DFT code", "energy_above_hull_meV_per_atom": 21, "magnetic_order": "none"}, "notes_on_the_results": {"notes": ["The remaining notes are on the crystal's structure and ground state.", "At its size, the gap in r²SCAN is typically 20 to 40% too narrow, by our tests, and can be under half the real one."]}, "run_times": {"this_property": ["Our DFT code, r²SCAN single point with Bader charges (10 atoms, 216 k-points): 21 s on 4 vCPUs (Intel Xeon)."]}}